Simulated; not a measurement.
{"title": "Diffusion of Be through Rh, by vacancies", "series": ["Be in elemental metals, on the host's site", "Guests in Rh, on the host's site"], "method": "Plane-wave PAW DFT in our DFT code, in a neutral periodic cell of the ideal crystal, of fixed size, at 0 K, with no zero-point energy or spin–orbit coupling. The learned potential PET-OMat-S 1.0 proposed starting structures, and gives none of the values. r²SCAN relaxed them with quicker settings: a 2×2×2 k-mesh, a smearing of 0.2 eV, coarser grids, larger cores for a host's late metals, and plane waves that fade out around 390 eV. r²SCAN's energies are single points at those structures, on a 6×6×6 mesh (interpolated from a coarser one) with that cutoff at 450 eV and a search for lower electronic and magnetic states, and are extrapolated from a smearing of 0.1 eV to none. PBEsol, RPBE and optB86b-vdW gave single points on the coarse mesh, with spin only where r²SCAN has moments and with those structures stretched to each one's own lattice, and take r²SCAN's correction for the mesh.", "search": "The potential found 4 forms and tried 22 paths between them. r²SCAN then made 5 relaxations, screened the saddles that could matter by single points, and made 2 climbing-image elastic bands, from bent starts. No saddle's vibrations were calculated. The search allows one vacancy, within 4.9 Å of the guest, and at most one host atom on a wrong site, so it leaves out clusters of vacancies. This is diffusion through the perfect lattice, while in a real film grain boundaries are often much faster.", "definitions": "The migration barrier is the highest saddle of the lowest path found on which the guest can travel without end, over the defect's lowest form. The pair has to travel as a whole, so the vacancy must also get round the guest, or leave it and come back. A binding energy is positive where the two attract. The activation energies are the highest saddle over the lone guest on its site, with and without the cost of making the vacancy, and hold at low temperature while few guests are paired. But where a vacancy costs less than the binding energy, most guests on these sites are paired in equilibrium, so the one with equilibrium vacancies counts from the pair, and equals the migration barrier. Clusters aren't allowed for. A guest that prefers another sort of site has to pay that difference too. A removed host atom joins the host. A relaxation volume is by how much the defect would swell a free crystal, and directions are on the conventional cell's three axes.", "known_errors": "Against measurements, the main method's activation energies were 7% off on average (0.23 eV, and at worst 32% too low, for Pt in Pt) for self-diffusion in 9 metals, and 6% off on average (0.22 eV, and at worst 17% too high, for Al in Zr) for 14 solutes in Ni, W, Ti and Zr. Differences between guests in one host were off by 0.28 eV, which is 74% of their mean size, and 10 of the 11 over 0.3 eV had the right sign. That misses our mark for the differences. The barrier wasn't checked apart from the other terms. In tests, a final mesh 1.6 times as dense moved 9 barriers by 0.01 eV on average (0.4% of their size, and 0.03 eV at most), and 21 vacancies' formation energies by 0.03 eV on average (1.4% of their size, and 0.13 eV at most). Cells of twice the size moved 14 barriers by 0.09 eV on average (3.0% of their size, and 0.39 eV at most), and 12 vacancies' formation energies by 0.07 eV on average (2.3% of their size, and 0.29 eV at most). VASP in our DFT code's place moved 7 barriers by 0.01 eV on average (0.3% of their size, and 0.02 eV at most), and 4 vacancies' formation energies by 0.01 eV on average (0.3% of their size, and 0.02 eV at most). The search can miss a lower path or form. Of 53 routes that a test searched again, twice as hard and with other potentials, 4 ended with a saddle or a resting form over 0.1 eV lower, and 2 with one that much higher, by up to 23% of the barrier. Binding energies are less sure in proportion. The denser mesh moved 7 of them by 0.03 eV on average (9% of their size, and 0.06 eV at most), and the larger cells moved 10 by 0.04 eV (10%, and 0.14 eV at most).", "host": {"name": "Rh", "structure": "face-centred cubic", "space_group": "Fm-3m (225)", "r²SCAN lattice constants, Å": [3.801, 3.801, 3.801], "r²SCAN bulk modulus, GPa": 280, "supercell": "108 sites, at least 11.4 Å from their images"}, "values": {"migration barrier, eV": {"r²SCAN": 1.17, "PBEsol": 1.37, "RPBE": 1.08, "optB86b-vdW": 1.19}, "vacancy's formation energy, eV": {"r²SCAN": 1.84, "PBEsol": 2.17, "RPBE": 1.76, "optB86b-vdW": 2.04}, "activation energy with equilibrium vacancies, eV": {"r²SCAN": 3.03, "PBEsol": 3.51, "RPBE": 2.8, "optB86b-vdW": 3.21}, "binding energy of the lowest pair, eV": {"r²SCAN": -0.01, "PBEsol": 0.02, "RPBE": 0.03, "optB86b-vdW": 0.02}, "activation energy at a fixed concentration of vacancies, eV": {"r²SCAN": 1.18, "PBEsol": 1.34, "RPBE": 1.05, "optB86b-vdW": 1.17}, "r²SCAN binding energy of a pair 4.66 Å apart, eV": -0.01, "the path's highest hop that moves the guest": {"in which": "the guest moves 2.83 Å", "its top over the lowest pair, eV": {"r²SCAN": 0.41, "PBEsol": 0.49, "RPBE": 0.43, "optB86b-vdW": 0.41}}, "directions": "That barrier is for travel in all three dimensions.", "agreement": "r²SCAN, PBEsol, RPBE and optB86b-vdW put the migration barrier from 1.08 to 1.37 eV, a spread of 25% of r²SCAN's value."}, "rates": {"about": "Each is log₁₀ of a rate in s⁻¹, as ν exp(−E/kT) with that functional's energy. ν is 2.7 THz, the frequency in a sine-shaped well of the limiting hop's r²SCAN height, length and mass. That leaves out the entropy and the number of equivalent hops, which can add two or more decades, and an error of 0.1 eV is 0.75 decades at 400 °C.", "one pair's passages over the highest saddle": {"100 °C": {"r²SCAN": -3.4, "PBEsol": -6.1, "RPBE": -2.1, "optB86b-vdW": -3.6}, "400 °C": {"r²SCAN": 3.7, "PBEsol": 2.2, "RPBE": 4.4, "optB86b-vdW": 3.5}, "800 °C": {"r²SCAN": 6.9, "PBEsol": 6.0, "RPBE": 7.4, "optB86b-vdW": 6.9}}, "one guest atom's, with equilibrium vacancies": {"100 °C": {"r²SCAN": -28.4, "PBEsol": -35.0, "RPBE": -25.4, "optB86b-vdW": -31.0}, "400 °C": {"r²SCAN": -10.2, "PBEsol": -13.9, "RPBE": -8.5, "optB86b-vdW": -11.6}, "800 °C": {"r²SCAN": -1.8, "PBEsol": -4.1, "RPBE": -0.7, "optB86b-vdW": -2.7}}}, "the lowest form, in r²SCAN": {"form": "The guest is on a site of Rh, 0.03 Å from its centre. Empty site: Rh (4.7 Å from the guest).", "guest's nearest atoms' distances, Å": {"Rh": [2.63, 2.63, 2.63, 2.63, 2.63, 2.64, 2.64, 2.66, 2.66, 2.66, 2.7, 2.7]}, "guest's Bader charge, e": 1.49, "guest's Bader volume, Å³": 2.9, "guest's moment, μB": 0.0, "relaxation volume, Å³": -8.5, "atoms around the guest (x y z from it, Å)": "Rh 1.86 1.85 -0.01; Rh -0.01 1.85 1.86; Rh 1.86 -0.03 1.86; Rh -1.88 -0.04 1.84; Rh 1.84 -0.04 -1.88; Rh -1.89 1.85 -0.01; Rh -0.01 1.85 -1.89; Rh -0.01 -1.90 1.85; Rh 1.86 -1.90 -0.01; Rh -1.88 -0.04 -1.88; Rh -1.89 -1.93 -0.04; Rh -0.04 -1.93 -1.89"}, "the highest saddle, in r²SCAN": {"on a hop in which": "an atom of Rh moves 2.56 Å", "that atom's nearest atoms' distances, Å": {"Be": [2.24], "Rh": [2.41, 2.52, 2.67, 2.67, 2.78]}, "guest's nearest atoms' distances, Å": {"Rh": [2.24, 2.35, 2.35, 2.47, 2.57, 2.57, 2.61, 2.61, 2.82, 2.82]}, "guest's Bader charge, e": 1.55, "guest's Bader volume, Å³": 2.3, "guest's moment, μB": 0.0, "relaxation volume, Å³": -7.0, "atoms around the guest (x y z from it, Å)": "Rh -0.85 -0.85 -1.89; Rh 1.75 -0.15 1.57; Rh -0.15 1.75 1.57; Rh 1.73 1.73 -0.33; Rh -0.16 -2.04 1.55; Rh -2.04 -0.16 1.55; Rh 1.62 -2.01 -0.39; Rh -2.01 1.62 -0.39; Rh -0.16 1.71 -2.24; Rh 1.71 -0.16 -2.24; Rh -2.10 -2.10 -0.26; Rh -0.16 -0.16 3.47"}, "path": {"about": "Energies here are r²SCAN's with the quicker settings, over form A, which is the lowest with the final ones. These hops can be repeated without end, and each round advances the guest by 1.34 Å along [0 1 -1] on average.", "forms": {"A": {"energy, eV": 0.0, "form": "The guest is on a site of Rh, 0.03 Å from its centre. Empty site: Rh (4.7 Å from the guest)."}, "B": {"energy, eV": 0.08, "form": "The guest is on a site of Rh, 0.07 Å from its centre. Empty site: Rh (2.8 Å from the guest)."}}, "hops": [{"from": "B", "to": "B", "in which": "an atom of Rh moves 2.56 Å", "top, eV": 1.08}, {"from": "B", "to": "B", "in which": "the guest moves 2.83 Å", "top, eV": 0.41}]}, "run_times": ["r²SCAN relaxation of the perfect supercell, in our DFT code (108 atoms): 53 s on 16 vCPUs (AMD EPYC).", "r²SCAN single points at the full cutoff, on the fine mesh with a search for lower electronic states, and on the coarse mesh, in our DFT code, 2 runs (107 to 108 atoms): 690 to 825 s each on 16 vCPUs (AMD EPYC).", "single points in PBEsol, RPBE, optB86b-vdW, in our DFT code, 2 runs (107 to 108 atoms): 174 to 183 s each on 8 vCPUs (AMD EPYC).", "relaxations of a reference crystal or molecule in each functional, in our DFT code, 4 runs (1 to 2 atoms): 6 to 18 s each on 8 vCPUs (AMD EPYC, Intel Xeon).", "a search for forms and paths with the learned potential PET-OMat-S 1.0, which only proposes structures (107 atoms): 190 s on 8 vCPUs (Intel Xeon).", "a stretch of the search for the lowest path, which is many r²SCAN relaxations and elastic bands, in our DFT code (107 atoms): 43 s on one H100.", "r²SCAN single points at the full cutoff, on the fine mesh with a search for lower electronic states, and on the coarse mesh, in our DFT code, 5 runs (107 to 108 atoms): 36 to 55 s each on one H100.", "single points in PBEsol, RPBE, optB86b-vdW, in our DFT code, 2 runs (107 to 108 atoms): 18 to 30 s each on one H100.", "a search for single sites' forms with the learned potential PET-OMat-S 1.0, which only proposes structures, 2 runs (107 to 108 atoms): 46 to 76 s each on 4 vCPUs (AMD EPYC, Intel Xeon).", "r²SCAN relaxations of one site, in our DFT code, 2 runs (107 to 108 atoms): 56 to 82 s each on 8 vCPUs (AMD EPYC, Intel Xeon 6975P-C)."]}